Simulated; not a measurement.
{"formula": "Ru2VIn", "space_group": "P4/mmm", "property": "optical response and colour of a metal", "method": {"name": "r²SCAN", "program": "dft", "known_error": "In our tests on 21 metals, its reflectance near 633 nm missed the measured one by 4 percentage points in the median, but by 19 to 28 in copper, TiN and AuAl₂, and in an earlier test by 38 in VN."}, "notes": ["The spectrum is that of independent particles, without local fields or spin–orbit coupling. The free electrons' damping isn't calculated, but taken as 0.1 eV. The transitions between bands are smeared by 0.1 eV, and their lifetimes, which would smooth peaks and dips, are left out.", "A reflectance is a flat surface's at normal incidence, and the colour is that of its mirror reflection in daylight. They and ε are means over polarisations. The film is free-standing and has that mean ε, and the sunlight is AM1.5G. The sphere is far smaller than the wavelength, and a value for a range is a mean over photon energy.", "The lowest plasmon is taken as the first energy at which ε₁ rises through zero with an ε₂ under 2, or under 5 if that zero is sharp. The strongest peak of energy loss can lie far higher. Over 8 eV ε₁ often grazes zero, so the plasmon can be many eV wide, and another zero could have counted. Its energy hasn't been tested against measurement."], "structure": {"cell": {"a": 3.056, "c": 6.37}, "sites": [["Ru", "2g", 0, 0, 0.2211], ["V", "1c", 0.5, 0.5, 0], ["In", "1d", 0.5, 0.5, 0.5]], "relaxed_in": "r²SCAN", "starting_structure": "a calculated one from the Open Quantum Materials Database"}, "values": {"unscreened_plasma_energy_of_free_electrons_eV": 3.05, "least_unscreened_plasma_energy_over_polarisations_eV": 2.04, "polarisation_of_plasmon_and_onset": "across c", "lowest_plasmon_eV": 14.35, "interband_onset_eV": null, "reflectance_percent": {"450 nm": 61, "550 nm": 57, "633 nm": 59, "650 nm": 59}, "permittivity_at_633_nm": {"ε1": 15, "ε2": 37}, "interband_ε2": {"0.5 eV": 16, "0.75 eV": 19, "1 eV": 30, "1.25 eV": 28, "1.5 eV": 33, "2 eV": 36, "3 eV": 33, "5 eV": 10}, "colour_CIELAB": {"L*": 81, "a*": 2, "b*": -2, "C*": 3}, "sunlight_absorbed_by_an_opaque_piece_percent": 42, "daylight_through_a_10_nm_film_percent": 12, "width_of_hyperbolic_range_eV": 0.0, "absorption_of_a_small_sphere_in_water_um2_per_um3": {"400 to 700 nm": 6.8, "700 to 1350 nm": 2.5}, "mean_interband_ε2_from_800_to_2500_nm": 26}, "ground_state": {"method": "r²SCAN", "program": "dft", "energy_above_hull_meV_per_atom": 0, "magnetic_order": "none"}, "notes_on_the_results": {"notes": ["The free electrons' plasma energy is 3.05 eV (3.4 across c and 2.0 along c). The plasmon is given for light polarised across c, where the crystal conducts best. That polarisation's ε₁ first rises through zero at 0.52 eV, but with an ε₂ of 26 that is too damped to count as a plasmon. The lowest zero that is sharp, or has little loss, is the plasmon at 14.35 eV.", "Up to 8 eV, the mean ε₂ of the transitions between bands has a local peak of 37 at 1.8 eV. For light polarised across c, the ε₂ of the transitions between bands is already over 1 at 0.3 eV, the lowest energy that is looked at, so no onset is given. A clear window, in which it stays under 1 just above the plasmon, is looked for only where the plasmon lies under 5 eV.", "At 633 nm, depending on the polarisation, it reflects 58% across c and 63% along c, a contrast of 5 points.", "The absorption of a small sphere of it in water has no strong, clear peak between 0.5 and 5 eV, but rises to 52 μm² per μm³ by 5 eV. The sphere's plasmon needs ε₁ near −3.5 and a small ε₂.", "From 0.3 eV, the lowest energy that is looked at, to 0.51 eV, ε₁ is negative for one polarisation and positive for another, and that is the widest of several such stretches. But to count as hyperbolic it has to be larger in size than ε₂ in both, and no such range is 0.05 eV wide. Within that stretch it comes nearest at 0.38 eV, where ε is −34 + 44i across c and 16 + 19i along c."]}, "run_times": {"this_property": ["r²SCAN single point with independent-particle optics (4 atoms, 968 k-points, 34 empty bands): 9.4 min on 4 vCPUs (AMD EPYC)."]}}